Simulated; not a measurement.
{"formula": "Sc6CS5", "space_group": "C2/m", "property": "band gap", "method": {"name": "HSE06, without phonons or spin–orbit coupling", "program": "dft", "known_error": "In our tests HSE06 closed several narrow gaps, of up to 0.3 eV, and an optical one of 0.75 eV. A zero can also be false where the real crystal has a lower symmetry."}, "notes": ["The calculation keeps the crystal's symmetry, so it could miss a gap that needs orbitals or charges to order, or atoms to pair."], "values": {"band_gap_eV": 0.0}, "structure": {"cell": {"a": 6.299, "b": 10.903, "c": 6.297, "beta": 109.45}, "sites": [["Sc", "4i", 0.2239, 0, 0.7721], ["Sc", "8j", 0.2254, 0.1501, 0.2264], ["C", "2a", 0, 0, 0], ["S", "2d", 0, 0.5, 0.5], ["S", "4g", 0, 0.3337, 0], ["S", "4h", 0, 0.1717, 0.5]], "relaxed_in": "r²SCAN", "starting_structure": "a calculated one from the Alexandria database"}, "ground_state": {"method": "r²SCAN", "program": "dft", "energy_above_hull_meV_per_atom": 0, "band_gap_eV": 0.0, "magnetic_order": "none"}, "run_times": {"this_property": ["HSE06 single point with band energies (12 atoms, 84 k-points, bands at 12 k-points): 35 s on 16 vCPUs (AMD EPYC)."]}}